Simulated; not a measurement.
{"guest": "Mg", "face": "tetragonal MoSi₂(112)", "about": "Mg in place of Si, from the face inwards. That bears on whether it gathers at the face of a growing film of MoSi2, or is buried in it. The face was cut from the crystal with a = 3.22, c = 7.87 Å, with Si outermost. Its outer atoms shift off their symmetric places, in patterns that lie within 0.02 eV a cell of one another.", "method": "Plane-wave PAW DFT in VASP 6.6.1, with its usual datasets at 450 eV. rev-vdW-DF2 made the structures, from the proposals of the learned potential PET-MAD. RPBE, BEEF-vdW and r²SCAN+rVV10 are single points on those, with all lengths scaled to each one's own lattice. The face is an ideal one, in a small cell with no other defect, and energies are electronic unless they say otherwise. The slab is Mo20Si48, 10.3 Å thick with its lowest 20 atoms held, in a cell of 0.83 nm² by 24 Å. Its k-mesh is 3×2 shifted for structures and 4×4 shifted for energies, which are extrapolated from a Gaussian smearing of 0.2 eV, and have a dipole correction. The slab's runs have no spin, and each state was tested for a magnet from one start in rev-vdW-DF2. As the clean slab relaxed, an atom moved by 0.34 Å from the ideal cut. Against rev-vdW-DF2's, lengths are +0.5% in RPBE, +0.0% in BEEF-vdW, -0.5% in r²SCAN+rVV10. The guest is counted from solid Mg, and the atom that it replaces from solid Si, which needn't be in equilibrium with this compound.", "search": "One Si atom was replaced in each of 4 of its planes. At each site, PET-MAD relaxed 32 starts up to 1.5 Å off the site, and DFT the lowest one or two that stayed within 2.4 Å of it and left the other atoms on theirs. Any structure in which whole planes of the film had slid was set aside, even if lower, since these values are for the unfaulted film. The guest may be lower between the atoms, on top of the face, or where a neighbour has filled the site, none of which is sought here, and nor is any barrier.", "known_errors": ["Our check against measurements, mostly quoted ones, had only lone atoms in pure metals, with no halogen and only two on a lattice site. It added the interstitials' zero-point energies. For the deepest H's energy against the enthalpy of solution in the bulk, in 14 cases (H), rev-vdW-DF2 was off by a mean 0.11 eV (24% of their mean size), and by 21% in the changes between them, which met our mark. The first figure is 42% in RPBE, 52% in BEEF-vdW and 23% in r²SCAN+rVV10. For the face's state against the deepest, beside the enthalpy of segregation, in 15 cases (C, S, Si and H), rev-vdW-DF2 was off by a mean 0.29 eV (23% of their mean size), and by 56% in the changes between them, which missed our mark. The first figure is 25% in RPBE, 25% in BEEF-vdW and 30% in r²SCAN+rVV10. Those on a lattice site were off by 0.70 eV (50%) and 0.75 eV (79%), against measurements that we had marked beforehand as weak.", "In random samples, the differences between a case's states and tops moved by a mean 0.01 eV (1% of their mean size) and at most 0.10 eV, in 174 cases, with two more k-points each way in rev-vdW-DF2. Lone atoms' formation energies then moved by a mean 0.01 eV (1% of their mean size) and at most 0.14 eV, in 171 cases. The Bader charges' grid wasn't tested.", "Our DFT code, a second code with its own datasets, differed on the energies between states and tops by a mean 0.02 eV (1% of their mean size) and at most 0.14 eV, in 122 cases, and in r²SCAN+rVV10 by a mean 0.02 eV (1% of their mean size) and at most 0.15 eV, in 122 cases. It didn't repeat the formation energies.", "On lattice sites, a larger slab moved those differences in rev-vdW-DF2 by a mean 0.11 eV (13% of their mean size) and at most 0.53 eV, in 18 cases, and the formation energies by a mean 0.09 eV (5% of their mean size) and at most 0.59 eV, in 20 cases.", "Between the atoms, a larger slab moved those differences in rev-vdW-DF2 by a mean 0.08 eV (4% of their mean size) and at most 0.37 eV, in 9 cases, and the formation energies by a mean 0.05 eV (4% of their mean size) and at most 0.20 eV, in 9 cases.", "With three times the starts, on the same potential, 1 of 119 states and 1 of 15 tops were new or over 0.05 eV lower."], "sites": [{"site_under_the_outermost_atoms_Å": 0.0, "the_guest_lies": "in the site", "formation_energy_eV": {"rev-vdW-DF2": -0.36, "RPBE": -0.21, "BEEF-vdW": -0.27, "r²SCAN+rVV10": -0.34, "range": "0.15 eV, 51% of their mean size", "signs": "agree"}, "energy_over_that_at_4.4_Å_eV": {"rev-vdW-DF2": -1.74, "RPBE": -1.68, "BEEF-vdW": -1.75, "r²SCAN+rVV10": -1.77, "range": "0.09 eV, 5% of their mean size", "signs": "agree"}, "in_rev-vdW-DF2": {"move_off_the_site_Å": 0.46, "height_over_the_clean_face's_outermost_atoms_Å": 0.41, "nearest_neighbours_Å": {"Si": [2.75, 2.76, 2.8, 3.08, 3.11], "Mo": [2.75, 2.91]}, "bader_charge_e": 1.31, "largest_move_of_a_film_atom_Å": 0.18, "it_and_its_neighbours_Å": "Mg 0.00 0.00 0.41; Si -2.25 1.33 -0.45; Mo 0.01 -2.23 -1.20; Si 2.26 1.33 -0.45; Si 0.00 0.14 -2.39; Mo 0.01 2.44 -1.17; Si -2.23 -0.96 -1.49; Si 2.24 -0.96 -1.51"}}, {"site_under_the_outermost_atoms_Å": 0.5, "the_guest_lies": "in the site", "formation_energy_eV": {"rev-vdW-DF2": -0.07, "RPBE": 0.04, "BEEF-vdW": -0.02, "r²SCAN+rVV10": -0.08, "range": "0.12 eV, of values near zero", "signs": "differ"}, "energy_over_that_at_4.4_Å_eV": {"rev-vdW-DF2": -1.45, "RPBE": -1.43, "BEEF-vdW": -1.5, "r²SCAN+rVV10": -1.52, "range": "0.09 eV, 6% of their mean size", "signs": "agree"}, "in_rev-vdW-DF2": {"move_off_the_site_Å": 0.61, "height_over_the_clean_face's_outermost_atoms_Å": 0.13, "nearest_neighbours_Å": {"Si": [2.73, 2.74, 2.76, 3.08], "Mo": [2.85, 2.86, 3.19]}, "bader_charge_e": 1.38, "largest_move_of_a_film_atom_Å": 0.32, "it_and_its_neighbours_Å": "Mg 0.00 0.00 0.13; Si -0.01 2.09 -1.62; Si 2.40 -1.32 -0.01; Si -2.41 -1.33 -0.01; Mo -2.34 0.98 -1.16; Mo 2.36 0.99 -1.17; Si 0.01 -2.45 -1.73; Mo 0.01 -0.13 -3.06"}}, {"site_under_the_outermost_atoms_Å": 2.5, "the_guest_lies": "in the site", "formation_energy_eV": {"rev-vdW-DF2": 1.36, "RPBE": 1.46, "BEEF-vdW": 1.45, "r²SCAN+rVV10": 1.4, "range": "0.10 eV, 7% of their mean size", "signs": "agree"}, "energy_over_that_at_4.4_Å_eV": {"rev-vdW-DF2": -0.03, "RPBE": -0.01, "BEEF-vdW": -0.03, "r²SCAN+rVV10": -0.04, "range": "0.03 eV, of values near zero", "signs": "too near zero to tell"}, "in_rev-vdW-DF2": {"move_off_the_site_Å": 0.08, "height_over_the_clean_face's_outermost_atoms_Å": -2.47, "nearest_neighbours_Å": {"Si": [2.53, 2.56, 2.61, 2.64, 2.73, 3.05], "Mo": [2.65, 2.71, 2.72, 2.73, 2.76]}, "bader_charge_e": 1.48, "largest_move_of_a_film_atom_Å": 0.24, "it_and_its_neighbours_Å": "Mg 0.00 0.00 -2.47; Si -0.48 -0.07 0.02; Si -0.04 -2.25 -3.70; Si -0.03 2.31 -3.68; Si 2.21 -1.12 -1.55; Mo -0.03 0.09 -5.12; Mo 2.31 1.27 -3.10; Mo -0.05 -2.32 -1.06; Si -2.34 -1.08 -1.58; Mo -0.05 2.36 -1.10; Mo -2.37 1.26 -3.08; Si 2.21 -1.01 -4.32"}}, {"site_under_the_outermost_atoms_Å": 4.4, "the_guest_lies": "in the site", "formation_energy_eV": {"rev-vdW-DF2": 1.38, "RPBE": 1.47, "BEEF-vdW": 1.48, "r²SCAN+rVV10": 1.44, "range": "0.10 eV, 7% of their mean size", "signs": "agree"}, "in_rev-vdW-DF2": {"move_off_the_site_Å": 0.07, "height_over_the_clean_face's_outermost_atoms_Å": -4.3, "nearest_neighbours_Å": {"Si": [2.63, 2.63, 2.63, 2.66, 2.76, 3.06, 3.07], "Mo": [2.68, 2.7, 2.73, 2.73, 2.78]}, "bader_charge_e": 1.48, "largest_move_of_a_film_atom_Å": 0.12, "it_and_its_neighbours_Å": "Mg 0.00 0.00 -4.30; Si 0.00 2.24 -5.66; Si 2.28 -1.16 -3.69; Si -2.29 -1.16 -3.69; Si 0.00 -2.28 -5.67; Mo -0.01 -2.35 -3.00; Mo -0.01 2.37 -3.01; Mo 2.34 1.18 -5.06; Mo -2.34 1.18 -5.06; Si -0.03 0.00 -1.53; Mo 0.00 0.03 -7.07; Si -2.23 1.11 -2.52; Si 2.24 1.11 -2.52"}}], "run_times": ["rev-vdW-DF2 single points on a crystal at several volumes in VASP, 3 runs (2 to 3 atoms): 395 to 495 s each on 16 vCPUs (AMD EPYC).", "RPBE single points on a crystal at several volumes in VASP, 3 runs (2 to 3 atoms): 23 to 72 s each on 16 vCPUs (AMD EPYC).", "BEEF-vdW single points on a crystal at several volumes in VASP, 3 runs (2 to 3 atoms): 395 to 454 s each on 16 vCPUs (AMD EPYC).", "r²SCAN+rVV10 single points on a crystal at several volumes in VASP, 3 runs (2 to 3 atoms): 168 to 568 s each on 16 vCPUs (AMD EPYC).", "a search with the learned potential PET-MAD, 5 runs (68 atoms): 51 to 123 s each on 16 vCPUs (AMD EPYC).", "rev-vdW-DF2 relaxation of a slab in VASP, with the learned potential PET-MAD choosing the steps, 7 runs (68 atoms): 388 to 1,256 s each on 16 vCPUs (AMD EPYC, Intel Xeon).", "rev-vdW-DF2 single point on a slab in VASP, with Bader's charges by critic2, 6 runs (68 atoms): 613 to 754 s each on 16 vCPUs (AMD EPYC, Intel Xeon).", "RPBE, BEEF-vdW and r²SCAN+rVV10 single points on a slab in VASP, 5 runs (68 atoms): 1,863 to 3,694 s each on 16 vCPUs (AMD EPYC, Intel Xeon).", "rev-vdW-DF2 test for spin in VASP, 5 runs (68 atoms): 773 to 3,150 s each on 16 vCPUs (AMD EPYC, Intel Xeon)."]}